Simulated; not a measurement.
{"material": "amorphous La₈₅Al₁₅ oxide", "nominal_atomic_percent": {"Al": 6.0, "La": 34.0, "O": 60.0}, "how_its_cells_were_made": "The learned potential PET-MAD-S 1.6 cooled 6 melts of about 100 atoms (starting temperature 3700 to 4000 K) at 82 to 89 K/ps, with its pressure corrected to DFT's, to 45% of their starting temperature, and then to 300 K in a few ps. VASP, in r²SCAN+rVV10 without spin, then relaxed each glass's atoms and volume at 0 K. Springs kept the hot anions from pairing. So fast a quench leaves more disorder than a real glass has, and the composition may really crystallise or unmix.", "cell": "Number 3 of 6. One cell's values scatter about the glass's.", "atoms_in_the_cell": {"Al": 6, "La": 34, "O": 60}, "structure": {"method": "A learned potential's quench, last relaxed in r²SCAN+rVV10 by our DFT code.", "cubic_cell_side_angstrom": 11.687, "positions_angstrom": {"Al": [[7.53, 1.71, 3.38], [0.02, 3.02, 5.89], [3.74, 6.37, 3.65], [2.5, 1.32, 6.67], [10.6, 9.71, 3.43], [2.34, 1.85, 0.85]], "La": [[3.57, 5.21, 11.57], [0.55, 6.75, 5.5], [7.83, 11.58, 8.62], [6.54, 4.57, 9.44], [10.53, 9.76, 10.88], [9.43, 2.92, 8.63], [5.64, 2.37, 6.12], [10.97, 6.08, 8.91], [5.66, 8.68, 10.3], [11.45, 0.92, 2.47], [4.57, 0.72, 2.81], [0.89, 7.13, 1.66], [8.2, 4.78, 6.02], [6.01, 4.32, 2.43], [4.04, 10.41, 7.64], [4.93, 6.97, 6.52], [8.46, 2.06, 0.13], [2.01, 7.97, 9.56], [2.54, 10.53, 0.05], [10.29, 4.48, 3.09], [6.74, 10.13, 5.27], [4.87, 8.57, 2.05], [8.43, 6.33, 0.12], [4.69, 1.45, 9.88], [8.32, 7.94, 8.06], [9.4, 1.06, 5.58], [2.39, 3.67, 4.01], [8.04, 10.53, 1.68], [0.47, 1.0, 9.24], [2.19, 9.85, 4.44], [11.08, 10.01, 7.11], [11.53, 3.95, 11.44], [7.99, 7.28, 3.75], [2.32, 4.26, 7.98]], "O": [[1.44, 6.02, 10.8], [3.29, 2.85, 6.31], [2.87, 7.8, 3.19], [1.13, 0.76, 0.13], [8.99, 0.83, 3.01], [3.27, 5.85, 5.23], [7.22, 7.44, 5.96], [3.29, 10.42, 2.21], [7.82, 3.26, 4.14], [0.64, 10.28, 9.24], [1.44, 6.39, 7.94], [10.46, 2.76, 1.45], [10.51, 10.33, 1.75], [8.96, 4.27, 10.76], [0.07, 8.4, 3.56], [4.71, 2.85, 3.83], [10.08, 3.32, 6.33], [6.05, 10.34, 2.93], [10.22, 0.7, 7.89], [8.61, 10.73, 6.39], [8.31, 11.34, 11.2], [10.7, 5.79, 1.1], [11.31, 10.98, 4.47], [8.08, 5.48, 2.32], [0.97, 4.44, 6.0], [11.56, 2.55, 4.2], [4.09, 7.97, 8.56], [3.81, 7.94, 11.62], [0.19, 3.73, 9.0], [0.79, 5.44, 3.35], [7.83, 2.16, 7.05], [3.9, 1.15, 0.45], [5.52, 0.53, 7.72], [10.62, 7.69, 7.22], [2.78, 1.02, 8.42], [6.5, 9.57, 8.21], [9.71, 6.09, 4.73], [9.94, 7.55, 10.38], [3.64, 5.18, 2.35], [4.19, 3.89, 9.59], [4.24, 10.65, 10.11], [2.08, 3.47, 0.32], [5.5, 6.73, 3.61], [6.64, 1.86, 1.87], [7.01, 2.17, 9.9], [5.95, 4.91, 0.16], [0.92, 8.86, 11.67], [10.38, 1.82, 10.49], [1.45, 9.0, 6.35], [5.98, 4.75, 7.03], [2.19, 1.67, 2.59], [6.97, 6.86, 9.74], [8.88, 9.39, 3.72], [7.09, 8.41, 0.93], [6.68, 0.77, 4.61], [8.85, 5.31, 8.14], [4.6, 9.19, 5.66], [9.42, 9.83, 8.87], [3.13, 0.05, 5.65], [0.8, 1.68, 6.73]]}}, "density": {"method": "The volume that VASP's r²SCAN+rVV10 gave after the learned potential's quench.", "known_error": "It was 4% from the measured density (root mean square) in 45 oxide glasses and dense films.", "g_per_cm3": 6.08}, "thermal_conductivity": {"method": "Calculated by the harmonic theory of Allen and Feldman, in r²SCAN+rVV10 without spin, by our plane-wave PAW DFT code. That relaxed the cell's atoms again at its volume, to 0.003 eV/Å, and found its force constants by perturbation theory, at 500 eV and Γ. They were interpolated to 4×4×4 wavevectors, with the long-ranged forces of the Born charges. A mode's diffusivity sums its couplings to the others by the heat flux, and we gave that sum's delta function a Gaussian's standard deviation of 0.83 meV, which is four spacings of the lower half of the modes. The modes have Bose–Einstein statistics, and the structure is frozen at every temperature. Anharmonicity, the long free paths of sound waves, any electrons' heat and a film's interfaces are left out.", "known_error": "It usually reads low, and it failed its check on films. For about 55 bulk oxide glasses at room temperature, it gave a median 0.8 of the measured value, and 0.65 to 1.1 for eight in ten. About a quarter of those were measured as diffusivities, which we multiplied by our own heat capacities. For 19 oxide and nitride films the median was 0.8 too, but that range was 0.5 to 1.6, and it predicted the changes between one laboratory's films no better than assuming none. In–Zn and In–Ga–Zn oxides read 0.45 to 0.75, and no oxide of Hf or Zr could be checked. Other temperatures are nearly unchecked, and the cold values can be much lower still, as Si₃N₄'s was at 100 K.", "cautions": ["Some of these results are doubtful; see the notes after them."], "at_300_k_w_per_m_k": 0.734, "along_x_y_and_z_at_300_k_w_per_m_k": [0.753, 0.764, 0.686], "by_temperature_w_per_m_k": {"100 K": 0.437, "150 K": 0.569, "200 K": 0.65, "250 K": 0.701, "300 K": 0.734, "400 K": 0.773, "500 K": 0.792, "600 K": 0.804}, "notes_on_the_results": {"cautions": ["In this cell, the Bragg reflections are near or over our limit for a glass, so there may be some crystalline order."]}}, "dielectric_response": {"method": "Perturbation theory in r²SCAN+rVV10 by our DFT code, on a shifted 2×2×2 mesh, with the ions' part from the harmonic modes at Γ. One soft mode can dominate that part in a cell.", "known_error": "These weren't themselves checked against measurements. In 356 oxide cells both constants were a median 2% above those of a method in VASP, whose static constant erred by about 25% against measured oxides. That one was 1.6 to 1.8 times too high for five of nine films with much La or Zr, and only 0.4 to 0.6 of the four highest measured constants, those of Nb₂O₅, SrTa₂O₆, LaLuO₃ and a bismuth borate.", "electronic_dielectric_constant": 4.22, "static_dielectric_constant": 24.2, "mean_born_charges_e": {"Al": 2.55, "La": 4.06, "O": -2.55}}, "run_times": ["r²SCAN+rVV10 relaxation, perturbation theory with a field and Allen–Feldman sums in our DFT code (100 atoms): 722 s on 16 vCPUs (AMD EPYC)."]}